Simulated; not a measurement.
{"formula": "Ti2Rh2Zn", "space_group": "Immm", "property": "Bader charges", "method": {"name": "r²SCAN, with Bader's analysis of the density", "program": "our DFT code", "known_error": "In our tests on over 100 crystals, our DFT code's and VASP's mean charges of an element differed by 0.01 e in the median, and by about 0.3 e at most, in perchlorates, where our DFT code's match a calculation with all the electrons."}, "notes": ["A Bader charge is not an oxidation state: in a salt it's usually smaller, and in an alloy it also counts how the atoms share the space.", "Our own script averages the atoms' charges, and gives any maximum of the density on a bond between two like atoms of a non-metal or metalloid to those atoms.", "Electrons between the atoms, as in an electride, count as an atom's unless the density has a maximum there."], "structure": {"cell": {"a": 4.2, "b": 5.415, "c": 6.783}, "sites": [["Ti", "4i", 0, 0, 0.303], ["Rh", "4g", 0, 0.2636, 0], ["Zn", "2b", 0, 0.5, 0.5]], "relaxed_in": "r²SCAN", "starting_structure": "a calculated one from the Alexandria database"}, "values": {"mean_charges_e": {"Ti": 1.4, "Rh": -1.42, "Zn": 0.04}, "mean_basin_volumes_Å3": {"Ti": 10.5, "Rh": 21.0, "Zn": 14.1}}, "ground_state": {"method": "r²SCAN", "program": "our DFT code", "energy_above_hull_meV_per_atom": 172, "magnetic_order": "none"}, "run_times": {"this_property": ["Our DFT code, r²SCAN single point with Bader charges (5 atoms, 1,152 k-points): 23 s on 4 vCPUs (Intel Xeon)."]}}